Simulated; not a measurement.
{"formula": "K2IF7", "space_group": "C2/c", "property": "refractive index and optical absorption", "method": {"name": "r²SCAN by independent particles, moved to HSE06's gap, without excitons, local fields, phonons or spin–orbit coupling", "program": "dft", "known_error": "In our tests on 54 crystals with direct gaps over 1.2 eV, it missed the refractive index measured below the gap by 3% on average, while Abbe numbers were about a quarter too high, and absorption near the edge was often only half the measured."}, "notes": ["If p, d or f levels of I form a band edge, spin–orbit coupling mixes them, which can brighten a weak or forbidden transition, though not one that parity forbids, and can shrink the spread between polarisations.", "The onsets rest on HSE06's gap, which is too narrow in such halides, and leave out excitons, which lower a real edge and so take back part of that error. In our tests on five, that gap lay from 1.5 eV under the measured edge of absorption to 0.3 above it.", "Coordinates of k are in the reciprocal axes of the conventional cell.", "The remaining notes are on the crystal's structure and ground state.", "The gap of a halide in r²SCAN is typically 25 to 35% too narrow, by our tests.", "With spin–orbit coupling a gap in r²SCAN is usually too narrow, so it needn't be nearer the real one than the gap without."], "caution": "Some of these results are doubtful; see the notes after them.", "values": {"refractive_index_at_long_wavelengths": 1.62, "electronic_permittivity": 2.61, "refractive_index_at_589_nm": 1.65, "refractive_index_at_589_nm_by_polarisation": {"at 16° from c": 1.63, "along b": 1.65, "at 55° from a": 1.66}, "birefringence_at_long_wavelengths": 0.041, "birefringence_at_589_nm": 0.036, "abbe_number": 29, "onset_of_direct_absorption_at_1_per_μm_eV": 5.03, "onset_above_band_gap_eV": 0.06, "onset_of_direct_absorption_at_10_per_μm_eV": 5.06, "direct_absorption_at_589_nm_per_μm": 0, "efficiency_of_an_ideal_solar_cell_0.5_μm_thick_by_direct_absorption_percent": 0.0}, "structure": {"cell": {"a": 13.771, "b": 6.726, "c": 8.945, "beta": 128.82}, "sites": [["K", "8f", 0.1816, 0.0455, 0.2715], ["I", "4e", 0, 0.5728, 0.25], ["F", "4e", 0, 0.8726, 0.25], ["F", "8f", 0.0813, 0.3532, 0.025], ["F", "8f", 0.1151, 0.3209, 0.4054], ["F", "8f", 0.1636, 0.3551, 0.8081]], "relaxed_in": "r²SCAN", "starting_structure": "a calculated one from the Alexandria database"}, "ground_state": {"method": "r²SCAN", "program": "dft", "energy_above_hull_meV_per_atom": 0, "magnetic_order": "none"}, "notes_on_the_results": {"notes": ["Every transition is moved up by 0.92 eV, which makes the least direct gap 5.02 eV, as in HSE06. The band gap in HSE06 is 4.97 eV, and without phonons nothing is absorbed between the two.", "The transition across r²SCAN's least direct gap, at the zone-boundary point k = (1, 0, 0), is forbidden or nearly so: its Kane energy 2|p|²/m is under 0.01 eV. The first transition at that point whose mean Kane energy is 1 eV or more lies 1.09 eV higher. But absorption is strong just above that gap, so the transition across the least direct gap doesn't describe the edge.", "Some polarisation reaches 1 per μm at 5.02 eV, and each has done so by 5.93 eV. But they don't all reach it at once until 6.53 eV.", "Up to 12 eV, the mean ε₂, smoothed by 0.1 eV, has 7 peaks, of which the lowest in energy and the most prominent are 2.5 at 5.2 eV, 4.6 at 6.7 eV, 4.1 at 8.8 eV and 2.5 at 10.3 eV.", "Spin–orbit coupling, which is left out, narrows the least direct gap by 0.18 eV, and may move the onsets by as much.", "The remaining notes are on the crystal's structure and ground state.", "The crystal's relaxation moved far from the starting structure."]}, "run_times": {"this_property": ["HSE06 single point with band energies (20 atoms, 3×3×3 k-mesh, bands at 6 k-points): 24 s on 16 vCPUs (Intel Xeon).", "r²SCAN single point with independent-particle optics (20 atoms, 60 k-points, 151 bands, k·p interpolation between the k-points): 1.8 min on 4 vCPUs (Intel Xeon).", "r²SCAN single point with independent-particle optics (20 atoms, 60 k-points, 1 k-point for the optics, 37 empty bands): 53 s on 4 vCPUs (Intel Xeon).", "Together these used 17 vCPU-minutes."]}}